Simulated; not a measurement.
{"material": "amorphous As₄₃Ga₂₁S₂₇Se₉", "family": "infrared chalcogenide glasses", "design": {"base": "As", "second": "S", "second_percent": 27, "third": "Ga", "third_percent": 21, "fourth": "Se", "fourth_percent": 9}, "nominal_atomic_percent": {"As": 43.0, "Ga": 21.0, "S": 27.0, "Se": 9.0}, "method": "One cell of this glass, which learned potentials quenched from the melt and DFT then relaxed. One cell's values scatter about the glass's. The melts were cooled under a load, which was chosen to bring six trial glasses near their measured densities. So fast a quench leaves more disorder than a real glass has, and the composition may really crystallise or unmix. VASP then calculated the cells in r²SCAN+rVV10 at one k-point, without spin. A cell counts as relaxed if no force is over 0.15 eV/Å. A learned potential proposes how the ions follow a strain or a field, and directions in which it slides are pinned. That can leave one cell's modulus a fifth too high. The moduli are Voigt's averages, an upper bound. Neighbours are counted within 0.4 Å of the sum of their covalent radii but not across four-membered rings, and their means are over the atoms. The mean bond length averages each kind of bond's median. The formation energy is from the elements' crystals and molecules, whose runs had their own cutoff and k-meshes, with no correction. The electrons' responses are plain r²SCAN's. The spectrum is of independent electrons on a finer mesh, with the empty bands raised by HSE06's shift. Tauc's line is fitted where α is 100,000 to 400,000 per cm. The index is at 1550 nm, from that spectrum alone. The index leaves out the defects' absorption, below the Tauc gap or under 0.25 eV in r²SCAN. A nearly gapless cell's index can be a fifth from the others'.", "check_against_measurements": {"summary": "Against measurements on chalcogenide films and glasses, this method's mean error, and its root-mean-square error in a change, were: density 3% low and 4% (32 cases, and 1 with no value); Young's modulus 14% low and 20% (32 cases); index 7% high and 11% (18 cases); dielectric constant κ 4% high and 24% (8 cases, and 2 with no value); Tauc gap 22% low and 29% (27 cases). Over amorphous materials of all sorts, they were 1% high and 2% for 50 bond lengths, and 1% high and 13% for 53 coordination numbers. Between like materials the Tauc gap did no better than predicting no change. There were too few cases to judge dielectric constant κ. No formation energy or thermal conductivity was compared.", "properties": {"density": {"bar": "met", "least_change_taken_as_resolved": "10%"}, "Young's modulus": {"bar": "missed, with an error in a change of 20%, against a bar of 13% and 44% for predicting no change", "least_change_taken_as_resolved": "22%"}, "refractive index": {"bar": "missed, with an error in a change of 11%, against a bar of 3.5% and 22% for predicting no change", "least_change_taken_as_resolved": "13%"}, "mean bond length": {"bar": "missed, with an error in a change of 2.7% among films, against a bar of 2% and 22% for predicting no change", "least_change_taken_as_resolved": "4%"}, "mean coordination number": {"bar": "missed, with an error in a change of 13% (15% among films), against a bar of 10% and 69% for predicting no change", "least_change_taken_as_resolved": "17%"}}, "failed": {"Tauc gap, between like materials": "an error in a change of 29%, against a bar of 9% and 24% for predicting no change"}}, "atoms_in_the_cell": {"As": 43, "Ga": 21, "S": 27, "Se": 9}, "density_g_per_cm3": 3.973, "youngs_modulus_gpa": 26.846, "mean_coordination": 3.04, "mean_bond_length_angstrom": 2.396, "formation_energy_ev_per_atom": -0.268, "refractive_index": 2.804, "tauc_gap_ev": 1.512, "bulk_modulus_gpa": 20.422, "shear_modulus_gpa": 10.479, "hse06_gap_between_levels_at_gamma_ev": 0.366, "failures": ["It gave no response to a field. Its gap in r²SCAN is under 0.25 eV, which is too narrow for a finite field."], "structure_from_the_learned_potential": {"cubic_cell_side_angstrom": 13.759, "positions_angstrom": {"As": [[10.329, 3.795, 9.846], [13.077, 5.528, 8.518], [5.873, 9.791, 2.187], [6.522, 4.078, 1.286], [12.196, 6.148, 5.008], [5.159, 7.466, 2.036], [9.98, 5.061, 5.568], [6.205, 13.111, 3.835], [13.368, 3.485, 3.458], [7.175, 4.29, 7.188], [7.085, 0.031, 11.868], [6.14, 1.36, 5.275], [4.157, 7.353, 6.6], [1.917, 2.503, 5.995], [11.223, 3.041, 6.393], [7.139, 11.354, 5.292], [1.948, 2.565, 8.546], [3.121, 3.863, 13.006], [5.099, 5.714, 9.892], [2.305, 8.862, 7.141], [6.907, 7.175, 5.105], [4.017, 1.106, 6.421], [4.827, 4.359, 7.854], [5.644, 7.707, 8.53], [2.174, 6.449, 7.657], [6.055, 11.945, 7.415], [7.63, 6.739, 7.444], [7.069, 0.507, 7.385], [11.355, 2.228, 4.029], [12.125, 5.375, 2.6], [2.697, 6.358, 10.103], [5.849, 0.992, 0.025], [3.748, 12.437, 6.61], [10.627, 5.846, 8.501], [13.336, 4.346, 6.306], [3.946, 12.209, 4.16], [10.012, 4.183, 3.223], [12.763, 3.301, 9.568], [4.412, 2.069, 8.682], [5.157, 10.046, 4.524], [5.551, 3.302, 12.938], [7.518, 1.855, 1.624], [6.767, 4.691, 4.711]], "Ga": [[10.585, 7.605, 10.169], [0.435, 9.655, 1.372], [10.278, 4.965, 11.988], [1.228, 8.35, 4.983], [8.237, 9.227, 2.515], [10.048, 12.535, 7.757], [0.789, 13.606, 10.93], [13.549, 13.417, 7.307], [4.411, 3.598, 2.495], [9.889, 10.561, 10.691], [2.182, 11.768, 12.751], [3.454, 8.729, 12.694], [9.396, 1.797, 0.055], [12.911, 13.511, 0.237], [12.877, 2.569, 12.829], [11.006, 8.561, 13.711], [2.497, 1.824, 0.436], [9.521, 11.786, 0.549], [2.655, 7.622, 2.229], [12.067, 10.057, 7.225], [7.794, 7.408, 12.591]], "S": [[10.969, 3.538, 13.721], [0.7, 11.943, 0.85], [8.971, 7.81, 0.727], [4.55, 4.518, 4.592], [8.536, 8.611, 10.717], [8.058, 5.296, 11.964], [12.227, 8.75, 1.811], [4.045, 10.763, 13.344], [8.97, 0.219, 6.314], [3.512, 1.508, 2.422], [8.792, 12.126, 9.617], [1.533, 0.362, 8.81], [0.186, 1.768, 0.949], [1.589, 8.009, 0.147], [0.08, 4.003, 11.459], [12.521, 0.479, 11.817], [12.663, 8.302, 5.55], [1.865, 9.722, 3.195], [0.444, 0.937, 5.493], [10.966, 10.687, 12.763], [11.601, 6.912, 12.145], [10.18, 10.747, 6.406], [9.521, 11.024, 2.629], [11.776, 0.013, 8.533], [8.974, 1.192, 11.706], [3.023, 8.539, 10.48], [1.573, 6.414, 3.863]], "Se": [[0.303, 11.209, 6.668], [11.942, 9.529, 9.633], [0.936, 11.267, 10.811], [9.039, 7.778, 4.276], [2.802, 0.33, 12.268], [2.729, 4.918, 1.344], [7.432, 11.797, 13.199], [10.762, 0.042, 1.258], [5.319, 7.203, 13.345]]}}, "structure_relaxed_by_dft": {"cubic_cell_side_angstrom": 13.782, "positions_angstrom": {"As": [[10.417, 3.714, 9.932], [13.08, 5.72, 8.998], [5.902, 9.769, 2.134], [6.482, 4.017, 1.267], [12.311, 6.311, 5.317], [5.185, 7.417, 2.0], [10.16, 5.055, 5.692], [6.248, 13.12, 3.876], [13.165, 3.363, 4.041], [7.113, 4.206, 7.171], [7.244, 0.026, 11.766], [6.22, 1.316, 5.359], [4.021, 7.309, 6.297], [2.014, 2.361, 5.944], [11.595, 3.082, 6.045], [7.153, 11.305, 5.287], [1.925, 2.545, 8.485], [3.104, 3.903, 12.999], [5.008, 5.782, 9.698], [2.364, 9.12, 6.916], [6.942, 7.043, 5.022], [4.075, 1.037, 6.455], [4.712, 4.325, 7.719], [5.515, 7.724, 8.263], [2.076, 6.832, 7.638], [6.045, 11.865, 7.407], [7.559, 6.674, 7.38], [7.094, 0.41, 7.464], [10.937, 2.377, 3.776], [12.475, 5.522, 3.013], [2.629, 6.423, 10.104], [6.009, 0.997, 13.688], [3.738, 12.402, 6.598], [10.649, 5.778, 8.586], [0.31, 5.224, 6.805], [3.935, 12.269, 4.14], [10.085, 4.73, 3.223], [12.877, 3.347, 9.635], [4.393, 2.071, 8.706], [5.127, 10.076, 4.457], [5.504, 3.328, 12.977], [7.561, 1.832, 1.555], [6.844, 4.531, 4.679]], "Ga": [[10.465, 7.551, 10.218], [0.406, 9.671, 1.295], [10.25, 4.901, 12.072], [1.148, 8.516, 4.848], [8.24, 9.196, 2.545], [10.065, 12.535, 7.836], [0.728, 13.621, 10.931], [13.563, 13.433, 7.342], [4.334, 3.514, 2.467], [9.901, 10.517, 10.697], [2.175, 11.795, 12.736], [3.434, 8.757, 12.704], [9.55, 1.712, 0.078], [12.965, 13.553, 0.268], [12.922, 2.571, 12.943], [10.972, 8.536, 13.736], [2.467, 1.755, 0.372], [9.528, 11.771, 0.583], [2.691, 7.68, 2.191], [12.051, 10.019, 7.297], [7.751, 7.4, 12.61]], "S": [[11.011, 3.54, 0.071], [0.72, 11.973, 0.835], [8.945, 7.771, 0.728], [4.613, 4.415, 4.528], [8.451, 8.62, 10.727], [8.029, 5.274, 11.948], [12.226, 8.777, 1.795], [4.042, 10.793, 13.33], [8.985, 0.128, 6.339], [3.62, 1.376, 2.284], [8.767, 12.118, 9.702], [1.516, 0.34, 8.829], [0.22, 1.779, 1.036], [1.568, 7.997, 0.105], [0.206, 3.918, 11.558], [12.528, 0.498, 11.888], [12.599, 8.545, 5.375], [1.89, 9.815, 3.08], [0.54, 0.788, 5.461], [10.917, 10.679, 12.789], [11.556, 6.868, 12.177], [10.057, 10.614, 6.647], [9.523, 11.012, 2.665], [11.789, 0.019, 8.588], [9.169, 1.125, 11.73], [3.048, 8.58, 10.467], [1.63, 6.512, 3.871]], "Se": [[0.166, 11.24, 6.594], [11.949, 9.433, 9.697], [0.858, 11.277, 10.854], [9.081, 7.772, 4.313], [2.798, 0.339, 12.204], [2.668, 4.876, 1.328], [7.353, 11.987, 13.414], [10.819, 13.751, 1.327], [5.282, 7.192, 13.314]]}}, "run_times": ["melt and quench on a learned NEP in LAMMPS, and an anneal on PET-MAD-S 1.6, 6 runs (100 atoms): 1,408 to 1,564 s each on 4 vCPUs (AMD EPYC).", "r²SCAN+rVV10 relaxation in VASP, 6 runs (100 atoms): 268 to 930 s each on 16 vCPUs (AMD EPYC, Intel Xeon).", "r²SCAN response to a field in VASP, 3 runs (100 atoms): 1,107 to 4,191 s each on 16 vCPUs (AMD EPYC, Intel Xeon).", "r²SCAN+rVV10 force constants in VASP, 3 runs (100 atoms): 432 to 1,183 s each on 16 vCPUs (AMD EPYC, Intel Xeon).", "r²SCAN+rVV10 elastic constants in VASP, 6 runs (100 atoms): 862 to 1,085 s each on 16 vCPUs (AMD EPYC).", "HSE06 levels in VASP, 4 runs (100 atoms): 109 to 199 s each on 16 vCPUs (AMD EPYC, Intel Xeon).", "r²SCAN optical spectrum in VASP, 4 runs (100 atoms): 579 to 621 s each on 16 vCPUs (AMD EPYC, Intel Xeon).", "r²SCAN response to a field in VASP, with no result: 136 s on 16 vCPUs (AMD EPYC)."]}